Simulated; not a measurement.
{"step": "Mo(C6H6)(CO)3* → Mo(CO)3* + C6H6*", "covered_by": "O*, 20 in the cell, or 11.4 a nm²", "abbreviations": {"C6H6": "benzene, C6H6"}, "face": "Mo(110)", "about": "Part of a network of reactions for the thermal atomic layer deposition of Mo on itself. The slab was cut from the crystal at rev-vdW-DF2's lattice (a = 3.149 Å), and is 6.7 Å thick, with its lowest 50% of atoms held. In rev-vdW-DF2's tests of this slab with Cl, CO and an adatom, a finer k-mesh than the energies' moved an energy of adsorption by up to 0.03 eV (1.5%), a wider cell (where the site was the same) by 0.02 eV (0.8%), and more held layers by 0.02 eV (0.9%), where the percentages are of those energies' mean size. ", "method": "Plane-wave PAW DFT in our DFT code. rev-vdW-DF2 made the structures and vibrations, from starts that learned potentials proposed, and r²SCAN+rVV10, optB88-vdW and RPBE are single points on those structures. optB88-vdW is close kin to rev-vdW-DF2, so their agreement shows little. RPBE has no dispersion, so it binds large fragments too weakly, to the slab and to each other. A star marks what is adsorbed. Energies are electronic, with no zero-point energy unless they say so. PET-MAD ran with D3 dispersion. The slab is Mo100, with its lowest 50 atoms held, in a cell of 1.75 nm² by 25 Å, with a dipole correction. Its k-mesh is 2×2 shifted for structures and 3×3 for energies, which are extrapolated from a Gaussian smearing of 0.2 eV. Each energy had a search for lower electronic states. rev-vdW-DF2's also tested for a magnet, and the other methods have spin only where it found one. In a bond or a structure the slab's atoms are marked (s) and the layer's (l), and z is from the slab's highest atom under the layer alone. Atoms count as bonded within 1.22 times the sum of their covalent radii plus 0.1 Å, and hollows of different stacking aren't told apart. Wavenumbers are with the slab held still, so by the reduced mass the stretch of a bond to one of its atoms is too low, by up to about half where that atom is much the lighter. The layer is held still too, so the stretch of a heavy atom's bond to one of its light atoms can be several times too low. The layer's copies are spectators, and whatever the equation names is added to them. Every structure has that same count, which stay whole on the slab but are arranged anew, and its energy is taken against the layer alone, as its own search arranged it, which needn't be the lowest way. What is added can squeeze the spectators into the rest of a small cell, which can cost more than on a wide face at this coverage. Only a metal atom that is added, bare or in a complex, may bond to spectators, and not if one of its ligands is their like. Any other bond to one counts as another species, and so as another step. Whether such a layer would form, or last at a process's temperature, isn't tested here. Each reactant and product is at its lowest found, in a cell of its own with the whole layer. But Mo(C6H6)(CO)3* was sought by landing the free molecule, so a lower form may lie behind a barrier. A path may pass through such a form, and the values still count from the given one.", "the_layer_alone_in_rev-vdW-DF2": {"copies_by_their_bonds": {"O to 3 Mo": 16, "O to 4 Mo": 4}}, "search": "The learned potential PET-MAD began 64 scans, tried tops in 64 further arrangements of the spectators, and refined the lowest. DFT tried 1 of its lowest paths, and a lower one may exist. Moves between sites, of the spectators too, are taken to be faster than the step.", "known_errors": ["Against 15 barriers of small molecules on Ru, Rh, Ir and NiAl, derived from measurements (three are those of functionals that match molecular beams, one of them RPBE), the mean absolute error was 0.41 eV (46% of the mean size) in rev-vdW-DF2, 0.50 (55%) in r²SCAN+rVV10, 0.35 (39%) in optB88-vdW and 0.16 (18%) in RPBE. On average rev-vdW-DF2 put the 7 from the gas 0.56 eV (77%) too low, the 5 splittings on the surface 0.29 eV (31%) too low and the 3 recombinations 0.28 eV (22%) too high. In rev-vdW-DF2, 29 differences between them of over 0.2 eV (0.87 on average) were 58% off, and 86% had the right sign. So rev-vdW-DF2 missed our pass mark (0.2 eV and 25%, with differences under 50% off and 85% right in sign). RPBE met it. Trends between faces are barely tested. No measured case had a halogen, a precursor or a large ligand, or was on Mo or a silicide.", "In all 26 whole reactions that were checked against tabulated enthalpies (of metal halides, carbonyls and RuO₄), all four methods put the way from the gaseous precursor to the film too far uphill, by a mean 1.6 to 1.9 eV a molecule (47% to 57% of the mean size). Their spread doesn't show this error, and how it's shared among the steps is unknown.", "That check is of clean faces. Among spectators only two values were checked, water's binding among O on Ru and CO's barrier to burning among O on Rh (with 0.44 of a layer, against the measured 0.5), and the mean absolute error was 0.18 eV (20% of the mean size) in rev-vdW-DF2, 0.33 (37%) in r²SCAN+rVV10, 0.18 (21%) in optB88-vdW and 0.27 (30%) in RPBE. These are too few for a pass.", "A lower arrangement may exist. A fragment that is no step's reactant has seldom had such a start.", "It found one for 1 of the 2 that had none.", "In 14 random cases with no spin in the narrower cells, VASP's r²SCAN+rVV10 gave the saddles' heights over their two ends within 0.008 eV of this program's on average (1.0% of their mean size), and 0.04 eV at worst."], "outcome": "On the lowest proposed path DFT couldn't converge this step's saddle, so the barrier is only an estimate, which may be too high or too low. The top is no stationary point: DFT relaxed it with its reacting coordinates held where PET-MAD's path was highest, and with springs on any other bond within the adsorbate that was about to part. Its distances from the slab were held too, as a first relaxation slid away from that point or was otherwise unsound. ", "reaction_energy_eV": {"covered": {"rev-vdW-DF2": 0.35, "r²SCAN+rVV10": 0.33, "optB88-vdW": 0.15, "RPBE": 0.21, "range": "0.20 eV, 77% of their mean size (0.20 eV without RPBE)", "signs": "agree"}, "clean": {"rev-vdW-DF2": -0.71, "r²SCAN+rVV10": -0.88, "optB88-vdW": -0.61, "RPBE": -0.46}}, "in_rev-vdW-DF2": {"apart": {"Mo(C6H6)(CO)3*": "Mo to 3 Mo; C to 4 Mo; O to 2 Mo; C to 3 Mo (×2); O to 1 Mo (×2)", "Mo(CO)3*": "Mo to 4 Mo; C to 1 Mo; O to 1 Mo; Mo to a spectator's O (×2)", "C6H6*": "C to 2 Mo; C to 1 Mo (×4)"}, "at_the_top": {"bonds_to_the_slab_Å": {"Mo1–Mo(s)": [2.53, 2.56, 2.74, 2.97], "C6–Mo(s)": [2.4], "C14–Mo(s)": [2.1, 2.33], "O15–Mo(s)": [2.2, 2.25], "C16–Mo(s)": [2.02, 2.21, 2.24], "O17–Mo(s)": [2.22, 2.39], "C18–Mo(s)": [2.1, 2.13, 2.37]}, "own_bonds_Å": {"C2–C4": 1.4, "C4–C6": 1.42, "C6–C8": 1.42, "C8–C10": 1.39, "C2–C12": 1.4, "C10–C12": 1.4, "Mo1–C14": 2.19, "C14–O15": 1.32, "Mo1–C16": 2.18, "C16–O17": 1.32, "Mo1–C18": 2.2, "Mo1–O19": 2.1, "C18–O19": 1.26}, "bader_charge_e": -1.95, "bader_charges_e": {"Mo1": 1.15, "C2": -0.0, "C4": -0.05, "C6": -0.17, "C8": -0.0, "C10": 0.0, "C12": -0.01, "C14": -0.1, "O15": -1.07, "C16": -0.19, "O17": -1.03, "C18": 0.14, "O19": -1.05}, "work_function_eV": {"the_layer_alone": 6.07, "with_it": 5.16}, "wavenumbers_cm-1": "15 50 83 98 106 123 168 178 205 207 230 261 306 313 337 343 373 389 393 405 419 450 475 502 521 562 590 597 679 715 842 858 935 969 979 993 1007 1020 1038 1130 1134 1159 1171 1180 1330 1341 1376 1440 1453 1544 1570 3078 3083 3093 3097 3105 3109", "to_the_nearest_spectators_Å": ["Mo1–O(l) 2.16", "H7–O(l) 2.31", "O17–O(l) 2.61"]}}, "notes": ["Some of the clean face's values are from a cell of another width.", "The clean face's top is no saddle.", "In RPBE the reactant lies above the free molecule at this structure, so barriers and rates from that state mean little there."], "doubts": ["Some of these results are doubtful; see the notes after them."], "notes_on_the_results": {"doubts": ["On PET-MAD 14 of 112 starts of Mo(C6H6)(CO)3* on the clean face broke up, so it may split as it lands. Its state is only the lowest that stayed whole.", "The top, with the layer, moves an atom of the slab by about 1.72 Å, so it doesn't simply lie on the face as that was cut."]}, "run_times": ["a search for a fragment's layers with the learned potential PET-MAD (137 atoms): 3,365 s on 16 vCPUs (AMD EPYC).", "anneals by molecular dynamics, and relaxations with a learned potential, and not DFT (120 atoms): 127 s on one shared H100.", "relaxations with a learned potential, and not DFT (120 atoms): 2 s on one shared H100.", "rev-vdW-DF2 relaxation of a slab in our DFT code, 5 runs (120 atoms): 97 to 348 s each on 16 vCPUs (AMD EPYC).", "rev-vdW-DF2 single point on a slab in our DFT code, with a search for lower electronic states, 3 runs (120 atoms): 42 to 709 s each on 16 vCPUs (AMD EPYC).", "a search for a fragment's poses with the learned potential PET-MAD (119 atoms): 2,247 s on 16 vCPUs (AMD EPYC).", "a search for a step's saddles with the learned potential PET-MAD, 2 runs (119 to 139 atoms): 4,158 to 6,221 s each on 16 vCPUs (AMD EPYC, Intel Xeon).", "a search for a fragment's poses among spectators with the learned potential PET-MAD (139 atoms): 1,205 s on 16 vCPUs (Intel Xeon).", "rev-vdW-DF2 search for a saddle and its ends in our DFT code, with the learned potential PET-MAD choosing the steps (139 atoms): 4,693 s on 16 vCPUs (AMD EPYC).", "r²SCAN+rVV10 single point on a slab in our DFT code, with a search for lower electronic states, 2 runs (120 to 139 atoms): 326 to 379 s each on 16 vCPUs (AMD EPYC).", "optB88-vdW single point on a slab in our DFT code, with a search for lower electronic states, 2 runs (120 to 139 atoms): 104 to 557 s each on 16 vCPUs (AMD EPYC, Intel Xeon).", "RPBE single point on a slab in our DFT code, with a search for lower electronic states, 2 runs (120 to 139 atoms): 114 to 219 s each on 16 vCPUs (AMD EPYC, Intel Xeon).", "rev-vdW-DF2 relaxation of a held top in our DFT code, with the learned potential PET-MAD choosing the steps (139 atoms): 625 s on 16 vCPUs (Intel Xeon).", "a run of our DFT code that needed more memory (139 atoms): 490 s on 16 vCPUs (Intel Xeon).", "rev-vdW-DF2 single point on a slab in our DFT code, with a search for lower electronic states (139 atoms): 1,126 s on 32 vCPUs (Intel Xeon).", "rev-vdW-DF2 force constants of an adsorbate by finite differences in our DFT code, 4 runs (139 atoms): 1,216 to 2,552 s each on 16 vCPUs (AMD EPYC, Intel Xeon)."]}